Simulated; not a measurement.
{"formula": "SrNiRhAs2", "space_group": "I-4m2", "property": "electric field gradients and quadrupole couplings", "method": {"name": "r²SCAN", "program": "our DFT code", "known_error": "In our tests on 74 crystals, 83 quadrupole couplings of various elements lay typically 10% from the measured ones, and within 25% four times in five, though small ones can be far off."}, "notes": ["The gradients are for atoms at rest. Vzz is the tensor's principal value of largest size. A coupling is the size of eQVzz/h, for the isotope's tabulated quadrupole moment Q (Stone, IAEA, INDC(NDS)-0833, 2021).", "The gradient at Ni is less sure than the known error says. In our repeats of gradients over 0.3 × 10²¹ V/m² that passed our other checks, our DFT code's and VASP's sizes differed by over a quarter at 17 of 48 sites of Ni and 12 of 44 of Ir, against 4% of all others."], "caution": "Some of these results are doubtful; see the notes after them.", "structure": {"cell": {"a": 4.106, "c": 11.486}, "sites": [["Sr", "2a", 0, 0, 0], ["Ni", "2c", 0, 0.5, 0.25], ["Rh", "2d", 0, 0.5, 0.75], ["As", "4e", 0, 0, 0.3582]], "relaxed_in": "r²SCAN", "starting_structure": "a calculated one from the Open Quantum Materials Database"}, "values": {"sites": {"Sr": {"Vzz_1e21_V_per_m2": -1.66, "asymmetry": 0.0, "isotope": "87Sr", "quadrupole_coupling_size_MHz": 12.3, "highest_NQR_line_MHz": 2.05}, "Ni": {"Vzz_1e21_V_per_m2": 1.73, "asymmetry": 0.0, "isotope": "61Ni", "quadrupole_coupling_size_MHz": 6.77, "highest_NQR_line_MHz": 3.38}, "Rh": {"Vzz_1e21_V_per_m2": 2.57, "asymmetry": 0.0}, "As": {"Vzz_1e21_V_per_m2": 3.98, "asymmetry": 0.01, "Vzz_axis": "along c", "isotope": "75As", "quadrupole_coupling_size_MHz": 29.9, "highest_NQR_line_MHz": 15.0}}}, "ground_state": {"method": "r²SCAN", "program": "our DFT code", "energy_above_hull_meV_per_atom": 44, "magnetic_order": "none"}, "notes_on_the_results": {"notes": ["By Löwdin's projections, As's p orbital along the axis of Vzz holds 1.18 electrons, and the two across it 1.25 each on average. These counts move charge from anions to cations, so they compare only between sites with like neighbours, and to about 0.03 electron. In our tests an imbalance of under 0.2 electron followed the gradient poorly.", "At Sr, Ni and Rh, a coarser mesh of k-points may change the gradient by up to a quarter, or by 0.04 × 10²¹ V/m² where it is small.", "The remaining notes are on the crystal's structure and ground state.", "Another structure of this formula, one built by analogy with a form of LaNiRhAs₂, in space group P4/nmm, lies 38 meV per atom below the crystal."]}, "run_times": {"this_property": ["Our DFT code, r²SCAN single point with electric field gradients, 2 runs (5 atoms): 53 s (1,944 k-points) and 89 s (4,000 k-points) on 4 vCPUs (Intel Xeon).", "Our DFT code, r²SCAN single point (5 atoms, 864 k-points): 26 s on 4 vCPUs (Intel Xeon).", "Together these used 11 vCPU-minutes."]}}